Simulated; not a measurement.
{"material": "V3B4", "structure_type": "space group Immm", "space_group": "Immm (71)", "method": "Plane-wave PAW DFT, on a perfect, fully ordered crystal. r²SCAN, PBEsol and RPBE each relaxed it at 0 K within its space group, and searched its primitive cell for a lower electronic or magnetic state. Each keeps its own lattice. The main method is r²SCAN, whose lattice and moments any further method takes, with no such search. Spin–orbit coupling is left out unless it's named. The linearised Boltzmann equation was solved with harmonic phonons and their couplings from density-functional perturbation theory. It leaves out thermal expansion, anharmonicity, defects, and scattering by other electrons or by spins. A mean resistivity is that of the mean conductivity. A mean free path is the Fermi surface's ρλ over the resistivity, unless it's weighted by the current.", "lab_check": "This method missed its lab check. At room temperature the main method differed from the measured phonon-limited resistivities of 10 compounds by a factor of 1.6 on average (7 too low). Studies of one compound can differ by 70%. It differed from 16 less certain values, most of which include defects' resistance, by a factor of 1.9 on average (15 too low).", "conventional_cell_by_method": {"r²SCAN": {"a_A": 2.9674, "b_A": 3.0253, "c_A": 13.152}, "PBEsol": {"a_A": 2.9593, "b_A": 3.0051, "c_A": 13.1191}, "RPBE": {"a_A": 2.994, "b_A": 3.0602, "c_A": 13.2782}}, "primitive_cell_in_r²SCAN": {"vectors_A": [[-1.4837, 1.5126, 6.576], [1.4837, -1.5126, 6.576], [1.4837, 1.5126, -6.576]], "fractional_sites": [["V", 0.0, 0.0, 0.0], ["V", 0.1875, 0.6875, 0.5], ["V", 0.8125, 0.3125, 0.5], ["B", 0.4344, 0.4344, 0.0], ["B", 0.5656, 0.5656, 0.0], ["B", 0.3633, 0.8633, 0.5], ["B", 0.6367, 0.1367, 0.5]]}, "by_method": {"r²SCAN": {"resistivity_uohm_cm": {"295 K": {"along a": 8.55, "along b": 11.2, "along c": 10.6, "mean": 9.96}, "373 K": {"along a": 12.1, "along b": 15.9, "along c": 15.0, "mean": 14.1}, "673 K": {"along a": 25.4, "along b": 33.6, "along c": 31.4, "mean": 29.7}}, "at_295_K": {"mean_free_path_nm": {"along a": 9.38, "along b": 8.95, "along c": 9.86}, "current_weighted_mean_free_path_nm": {"along a": 10.0, "along b": 9.72, "along c": 10.6}}, "on_the_0_K_Fermi_surface": {"electron_phonon_coupling": 0.28, "transport_coupling": {"along a": 0.281, "along b": 0.297, "along c": 0.296}, "log_mean_phonon_meV": 43.0, "squared_plasma_energy_eV2": {"along a": 27.9, "along b": 22.7, "along c": 23.7}}}, "PBEsol": {"resistivity_uohm_cm": {"295 K": {"along a": 7.77, "along b": 9.93, "along c": 9.54, "mean": 8.97}, "373 K": {"along a": 11.0, "along b": 14.1, "along c": 13.6, "mean": 12.7}, "673 K": {"along a": 23.1, "along b": 30.1, "along c": 28.6, "mean": 26.9}}, "at_295_K": {"mean_free_path_nm": {"along a": 10.0, "along b": 9.69, "along c": 10.4}, "current_weighted_mean_free_path_nm": {"along a": 10.7, "along b": 10.5, "along c": 11.2}}, "on_the_0_K_Fermi_surface": {"electron_phonon_coupling": 0.258, "transport_coupling": {"along a": 0.258, "along b": 0.269, "along c": 0.276}, "log_mean_phonon_meV": 43.5, "squared_plasma_energy_eV2": {"along a": 28.1, "along b": 23.1, "along c": 24.4}}}, "RPBE": {"resistivity_uohm_cm": {"295 K": {"along a": 9.01, "along b": 11.8, "along c": 11.3, "mean": 10.5}, "373 K": {"along a": 12.7, "along b": 16.7, "along c": 15.8, "mean": 14.8}, "673 K": {"along a": 26.3, "along b": 35.1, "along c": 32.8, "mean": 30.9}}, "at_295_K": {"mean_free_path_nm": {"along a": 8.87, "along b": 8.5, "along c": 9.23}, "current_weighted_mean_free_path_nm": {"along a": 9.44, "along b": 9.18, "along c": 9.9}}, "on_the_0_K_Fermi_surface": {"electron_phonon_coupling": 0.267, "transport_coupling": {"along a": 0.267, "along b": 0.282, "along c": 0.285}, "log_mean_phonon_meV": 41.3, "squared_plasma_energy_eV2": {"along a": 25.7, "along b": 20.8, "along c": 21.9}}}}, "mean_resistivity_at_295_K": {"range_across_methods_as_percent_of_their_mean": 16.0, "over_copper's_in_the_same_functional": {"r²SCAN": 6.01, "PBEsol": 5.53, "RPBE": 5.65}}, "convergence_in_r²SCAN_at_295_K": {"meshes": {"electrons": [25, 25, 25], "phonons": [5, 5, 5], "scattering": [20, 20, 20]}, "compared_with": {"electrons": [42, 42, 42], "phonons": [7, 7, 7], "scattering": [28, 28, 28]}, "largest_change_of_the_resistivity_along_an_axis_percent": 0.1}, "run_times": ["relaxation of the crystal, with no result as it ran out of memory, 3 runs: 486 to 701 s each on 32 vCPUs (AMD EPYC 9755, Intel Xeon).", "r²SCAN relaxation of the crystal, with a search for lower electronic states, in the DFT code (7 atoms): 82 s on one H100.", "PBEsol relaxation of the crystal, with a search for lower electronic states, in the DFT code (7 atoms): 85 s on one H100.", "RPBE relaxation of the crystal, with a search for lower electronic states, in the DFT code (7 atoms): 71 s on one H100.", "r²SCAN phonons and phonon-limited resistivity, in the DFT code (7 atoms): 7,732 s on 32 vCPUs (AMD EPYC).", "PBEsol phonons and phonon-limited resistivity, in the DFT code, 2 runs (7 atoms): 7,414 to 10,195 s each on 32 vCPUs (AMD EPYC, AMD EPYC 9755).", "RPBE phonons and phonon-limited resistivity, in the DFT code, 2 runs (7 atoms): 8,264 to 8,575 s each on 32 vCPUs (AMD EPYC 9755, Intel Xeon).", "r²SCAN phonons and phonon-limited resistivity, in the DFT code, 2 runs (7 atoms): 487 to 4,270 s each on one H100."]}